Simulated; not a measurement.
{"formula": "Na4Ag2BiP", "space_group": "Amm2", "property": "refractive index and optical absorption", "method": {"name": "r²SCAN by independent particles, moved to HSE06's gap, without excitons, local fields, phonons or spin–orbit coupling", "program": "dft", "known_error": "In our tests on 54 crystals with direct gaps over 1.2 eV, it missed the refractive index measured below the gap by 3% on average, while Abbe numbers were about a quarter too high, and absorption near the edge was often only half the measured."}, "notes": ["If p, d or f levels of Bi form a band edge, spin–orbit coupling mixes them, which can brighten a weak or forbidden transition, though not one that parity forbids, and can shrink the spread between polarisations.", "The onsets share the error of HSE06's gap. In our tests on 56 compounds of Tl, Pb or Bi, HSE06 without spin–orbit coupling missed the measured gap by 0.5 eV on average, and was usually too wide.", "Coordinates of k are in the reciprocal axes of the conventional cell.", "The remaining notes are on the crystal's structure and ground state.", "With spin–orbit coupling a gap in r²SCAN is usually too narrow, so it needn't be nearer the real one than the gap without."], "caution": "Some of these results are doubtful; see the notes after them.", "values": {"refractive_index_at_long_wavelengths": 3.23, "electronic_permittivity": 10.4, "refractive_index_at_589_nm": 3.89, "refractive_index_at_589_nm_by_polarisation": {"along a": 3.26, "along b": 3.42, "along c": 4.96}, "birefringence_at_long_wavelengths": 0.743, "birefringence_at_589_nm": 1.7, "abbe_number": null, "onset_of_direct_absorption_at_1_per_μm_eV": 1.46, "onset_above_band_gap_eV": 0.37, "onset_of_direct_absorption_at_10_per_μm_eV": 1.61, "direct_absorption_at_589_nm_per_μm": 25, "efficiency_of_an_ideal_solar_cell_0.5_μm_thick_by_direct_absorption_percent": 26.0}, "structure": {"cell": {"a": 5.655, "b": 9.04, "c": 7.658}, "sites": [["Na", "4d", 0, 0.171, 0], ["Na", "4e", 0.5, 0.1844, 0.2889], ["Ag", "4c", 0.2517, 0, 0.6805], ["Bi", "2a", 0, 0, 0.3683], ["P", "2b", 0.5, 0, 0.9422]], "relaxed_in": "r²SCAN", "starting_structure": "a calculated one from the Open Quantum Materials Database"}, "ground_state": {"method": "r²SCAN", "program": "dft", "energy_above_hull_meV_per_atom": 18, "magnetic_order": "none"}, "notes_on_the_results": {"notes": ["Every transition is moved up by 0.18 eV, which makes the least direct gap 1.12 eV, as in HSE06. The band gap in HSE06 is 1.09 eV, and without phonons nothing is absorbed between the two.", "The transition across r²SCAN's least direct gap, at the zone-boundary point k = (0, 1, 0), is weak: its Kane energy 2|p|²/m is 0.89 eV, as a mean over polarisations (0.00 along a, 2.7 along b and 0.00 along c). The first transition at that point whose mean Kane energy is 1 eV or more lies 0.41 eV higher.", "Direct absorption that is under 1 per μm, but can still matter in a thick piece, begins at the least direct gap of 1.12 eV.", "Some polarisation reaches 1 per μm at 1.16 eV, and at 1.74 eV all of them do, a spread of 0.59 eV. By axis, it is first reached at 1.47 eV along a, 1.16 eV along b and 1.74 eV along c.", "Up to 8 eV, the mean ε₂, smoothed by 0.1 eV, has a peak of 16 at 2.8 eV.", "Light of 589 nm lies above the direct gap, so the index there is the real part of a complex one, which we haven't tested and which can change fast with the wavelength. The mean index rises by 0.1426 from 656 to 486 nm, for an Abbe number of 20.3, which doesn't count, since the crystal absorbs at or near those wavelengths.", "Sunlight (AM1.5G) offers 44.4 mA/cm² above the band gap of 1.09 eV, of which a film 500 nm thick on a mirror, with no reflection at its front, absorbs 35.8. With only the radiative loss of a perfect absorber with that gap, a film's efficiency would be 26.0%.", "Spin–orbit coupling, which is left out, narrows the least direct gap by 0.19 eV, and may move the onsets by as much.", "The remaining notes are on the crystal's structure and ground state.", "At its size, the gap in r²SCAN is typically 20 to 40% too narrow, by our tests, and can be under half the real one."]}, "run_times": {"this_property": ["HSE06 single point with band energies (8 atoms, 105 k-points, bands at 9 k-points): 30 s on 16 vCPUs (Intel Xeon).", "r²SCAN single point with independent-particle optics (8 atoms, 180 k-points, 45-point k-mesh for the optics, 84 bands, k·p interpolation between the k-points): 86 s on 4 vCPUs (Intel Xeon).", "r²SCAN single point with independent-particle optics (8 atoms, 180 k-points, 1 k-point for the optics, 13 empty bands): 44 s on 4 vCPUs (Intel Xeon).", "Together these used 17 vCPU-minutes."]}}